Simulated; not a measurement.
{"formula": "Au4AlSn", "space_group": "C2/m", "property": "Mössbauer parameters", "of": {"nucleus": "197Au"}, "method": {"name": "r²SCAN", "program": "dft", "known_error": "Those of linear gold(I) were 11 to 38% too small, and those of square-planar gold(III) up to 1.9 mm/s off, most of all where the measured one is near zero."}, "notes": ["Spin–orbit coupling is left out, which can move the gradients at and beside Au and Sn. In our tests it moved some heavy elements' by next to nothing, and Bi's in Bi₂Se₃ by over half."], "structure": {"cell": {"a": 5.246, "b": 5.054, "c": 8.367, "beta": 92.38}, "sites": [["Au", "4i", 0.0289, 0, 0.6804], ["Au", "4i", 0.4485, 0, 0.1556], ["Al", "2a", 0, 0, 0], ["Sn", "2d", 0, 0.5, 0.5]], "relaxed_in": "r²SCAN", "starting_structure": "a calculated one from the Alexandria database"}, "values": {"sites": {"Au1": {"isomer_shift_mm_per_s": null, "quadrupole_splitting_mm_per_s": -1.35, "Vzz_1e21_V_per_m2": -12.3, "asymmetry": 0.46, "Vzz_axis": "towards a neighbouring Al"}, "Au2": {"isomer_shift_mm_per_s": null, "quadrupole_splitting_mm_per_s": -1.88, "Vzz_1e21_V_per_m2": -17.2, "asymmetry": 0.41, "Vzz_axis": "towards a neighbouring Au"}}}, "ground_state": {"method": "r²SCAN", "program": "dft", "energy_above_hull_meV_per_atom": 69, "magnetic_order": "none"}, "notes_on_the_results": {"notes": ["The parameters are for atoms at rest. Velocities are for the γ ray of 77.3 keV. The splitting has the sign of eQVzz, for the ground level's tabulated quadrupole moment Q of +547 mb (Stone, IAEA, INDC(NDS)-0833, 2021). A site's number counts its element's sites in the structure's order.", "At Au1 the isomer shift comes out as +1.98 mm/s.", "At Au2 the isomer shift comes out as +2.01 mm/s.", "By Löwdin's projections in the DFT code, Au1's d orbitals hold 9.68 electrons, and dxy + dx²−y² − (dxz + dyz)/2 − dz² is +0.04, with z along the axis of Vzz; Au2's d orbitals hold 9.66 electrons, and dxy + dx²−y² − (dxz + dyz)/2 − dz² is +0.01, with z along the axis of Vzz. These counts move charge from anions to cations, so they compare only between sites with like neighbours, and to about 0.03 electron. A positive imbalance makes Vzz more positive, but uneven p orbitals, which aren't counted, often outweigh it.", "The isomer shift is against a source in Pt, from the density at the nucleus by a straight line that is fitted to the measured shifts of 12 sites. It misses those by nearly a fifth of their range, so the shift isn't given as a value."]}, "run_times": {"this_property": ["r²SCAN single point with electric field gradients (6 atoms, 3,388 k-points): 40 s on 16 vCPUs (Intel Xeon).", "r²SCAN single point with electric field gradients on a coarser k-mesh as a check (6 atoms, 1,690 k-points): 82 s on 4 vCPUs (Intel Xeon).", "r²SCAN single point (6 atoms, 784 k-points): 38 s on 4 vCPUs (Intel Xeon).", "Together these used 19 vCPU-minutes."]}}